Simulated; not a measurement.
{"material": "AlN with Sc on 33.3% of the cation sites, as a (0001) film at -2% biaxial strain", "series": ["AlN with n Sc on cation sites, in a cell of 48 formula units, as a film at -2% strain: the number n changes", "AlN with 16 Sc on cation sites, in a cell of 48 formula units, as a film: the strain changes", "AlN with 16 X on cation sites, in a cell of 48 formula units, as a film at -2% strain: the element X changes"], "method": "Plane-wave PAW DFT in our DFT code, with static nuclei, in a neutral periodic cell of 48 formula units, Al32Sc16N48. Structures were searched with the learned potential PET-MAD, which also proposed the steps, and relaxed on r²SCAN+rVV10's forces at the k-point (¼, ¼, ¼). Values in r²SCAN, PBEsol and LDA are each relaxed again in that functional, on its own lattice, and HSE06's are single points on the r²SCAN+rVV10 structures. Energies, gaps and charges are taken on four k-points that include Γ, after a search for lower electronic states, which also tries spin in the main method, and in the others if the gap is narrow. A gap is between the last filled and the first empty level there, a defect's included. The smooth cutoff is centred at 570 eV, or 510 eV in HSE06. The film is a bulk cell with no surfaces, whose plane is held at this strain from the same composition's stress-free wurtzite phase (positive is tensile). Its height is free. The cations are in one fixed quasi-random arrangement. Coordinations are Hoppe's effective ones, with their weighted bond lengths. The dopants' and vacancies' sites aren't searched again in the reversed state, so it can differ in energy. Uniform reversal is a climbing elastic band on which the columns of atoms along c are held in step. The atoms are otherwise free. A barrier is its top over the starting state. That top wasn't tested for a second unstable direction, so a lower way may lie beside it. The polarisation is half the charge that a reversal moves along c, by Berry phases. Those phases, and the images' and the reversed state's energies, are at (¼, ¼, ¼). The steepest slope is the field along c at which the band's own path would run downhill throughout. Nothing is relaxed in a field, so it only estimates the intrinsic coercive field. Real films switch by nuclei and moving walls, at lower fields. The free path holds no atoms, and its barrier depends on the cell's size. It was searched with PET-MAD, on which its way between the saddles rests. The other methods have only the saddle that is highest in the main one.", "known_errors": ["The checks against measurements give mean differences, for r²SCAN+rVV10 unless another method is named. Our marks were set beforehand. A value's is in brackets, and changes between compositions or stresses have to be within 50% of their size, with 80% going the right way.", "The polarisation, against the remanent one of AlScN, AlBN, AlYN, AlGdN, GaScN and ZnMgO films: 7% off on 15 values (mark 10%); the changes are 37% off; 6 of 6 go the right way. This met our marks.", "The steepest slope of a uniform reversal's energy against its polarisation, in stress-free cells, against alloy films' coercive fields: 4.0 times as large on 9 values (mark 50%). This missed our marks. In clamped AlScN it's 6 times. Films switch by nuclei and moving walls.", "That slope's relative changes, against those of coercive fields: the changes are 39% off; 12 of 14 go the right way. This met our marks.", "Barriers have no measured values. Other dopants weren't checked, nor the effects of vacancies.", "VASP's r²SCAN+rVV10 differs by 1% on 6 barriers (of 228 meV per formula unit on average).", "In undoped crystals, on 24 barriers (of 409 meV per formula unit on average), the differences from the RPA are 3% for r²SCAN+rVV10, 4% for r²SCAN, 8% for PBEsol, 4% for LDA and 2% for HSE06.", "The free path is searched twice, the second time harder, and the lower sound one is kept. ", "Our DFT code warns that the Berry phases' mesh is coarse, but 2×2×4 k-points changed 7 polarisations by 0.2% at most.", "Another quasi-random arrangement of the dopants changed 12 uniform barriers by 4% on average, and 19 meV per formula unit at most."], "starting_state": {"r²SCAN+rVV10": {"a_A": 3.196, "c_A": 5.115, "c_over_a": 1.6, "mean_u": 0.3844, "least_and_most_buckling_of_a_column_A": [0.41, 0.69], "volume_per_cation_site_A3": 22.63, "by_element": {"Al": {"coordination": 4.0, "bond_A": 1.893, "bader_charge_e": 2.5}, "Sc": {"coordination": 4.0, "bond_A": 2.057, "bader_charge_e": 1.87}, "N": {"coordination": 3.8, "bond_A": 1.931, "bader_charge_e": -2.29}}, "mean_stress_in_the_plane_GPa": -6.4}, "gap_eV": {"r²SCAN+rVV10": 3.93, "HSE06": 4.85}}, "uniform_reversal": {"by the layered hexagonal structure": {"motion": "Each buckled layer flattens, and buckles the other way.", "barrier_meV_per_formula_unit": {"r²SCAN+rVV10": 378.6, "r²SCAN": 389.2, "PBEsol": 330.1, "LDA": 325.5, "HSE06": 374.9}, "polarisation_uC_per_cm2": {"r²SCAN+rVV10": 123.3, "r²SCAN": 123.6, "PBEsol": 122.1, "LDA": 123.2}, "steepest_slope_as_a_field_there_and_back_MV_per_cm": {"r²SCAN+rVV10": [31.2, 31.2], "r²SCAN": [31.6, 31.5], "PBEsol": [28.1, 28.2], "LDA": [28.6, 28.6]}, "reversed_state's_energy_meV_per_formula_unit": {"r²SCAN+rVV10": 1.4, "r²SCAN": 1.4, "PBEsol": 1.2, "LDA": 1.2}, "r²SCAN+rVV10": {"anions'_mean_travel_against_the_cations_A": 1.182, "effective_charge_of_an_anion_over_that_travel_e": -2.95, "images": {"charge_switched_uC_per_cm2": [0.0, 7.0, 18.1, 35.1, 58.7, 89.2, 123.5, 157.5, 187.7, 211.5, 228.6, 239.8, 246.7], "energy_meV_per_formula_unit": [0.0, 15.5, 61.7, 136.3, 234.5, 334.5, 378.2, 335.4, 237.1, 138.4, 63.5, 17.0, 1.4], "largest_force_left_eV_per_A": 0.04}}, "top": {"r²SCAN+rVV10": {"a_A": 3.196, "c_A": 4.584, "c_over_a": 1.434, "mean_u": 0.5002, "least_and_most_buckling_of_a_column_A": [-0.01, 0.01], "volume_per_cation_site_A3": 20.28, "by_element": {"Al": {"coordination": 3.2, "bond_A": 1.806, "bader_charge_e": 2.52}, "Sc": {"coordination": 4.1, "bond_A": 2.006, "bader_charge_e": 1.84}, "N": {"coordination": 3.2, "bond_A": 1.853, "bader_charge_e": -2.29}}, "mean_stress_in_the_plane_GPa": -39.8}, "gap_eV": {"r²SCAN+rVV10": 1.78, "HSE06": 2.53}}}}, "lowest_free_path_found": {"search": "PET-MAD relaxed 10 paths, towards 1 reversed state. The one that was kept, by its r²SCAN+rVV10 top, began as the route by the layered hexagonal structure, taken by single columns. It has 21 high summits in PET-MAD, of which r²SCAN+rVV10 refined 1.", "barrier_meV_per_formula_unit": {"r²SCAN+rVV10": 70.1, "r²SCAN": 65.4, "PBEsol": 67.8, "LDA": 71.6, "HSE06": 63.3}, "r²SCAN+rVV10": {"barrier_eV_per_cell": 3.36, "barrier_over_the_lowest_uniform_one": 0.19, "columns_at_the_top": {"under a fifth of the way": 16, "on their way": 1, "over four fifths of the way": 7}}, "top": {"r²SCAN+rVV10": {"a_A": 3.196, "c_A": 5.222, "c_over_a": 1.634, "mean_u": 0.4488, "least_and_most_buckling_of_a_column_A": [-0.71, 0.73], "volume_per_cation_site_A3": 23.1, "by_element": {"Al": {"coordination": 3.9, "bond_A": 1.884, "bader_charge_e": 2.5}, "Sc": {"coordination": 3.9, "bond_A": 2.058, "bader_charge_e": 1.88}, "N": {"coordination": 3.7, "bond_A": 1.923, "bader_charge_e": -2.29}}, "mean_stress_in_the_plane_GPa": -7.0}, "gap_eV": {"r²SCAN+rVV10": 3.74, "HSE06": 4.57}}}, "changes": {"from": "AlN with Sc on 33.3% of the cation sites, as a (0001) film at 0% biaxial strain", "the barrier to uniform reversal by the layered hexagonal structure, in meV per formula unit": {"r²SCAN+rVV10": 149.8, "r²SCAN": 148.4, "PBEsol": 144.7, "LDA": 148.8, "HSE06": 147.5, "methods_agree_on_the_sign": "yes"}, "the barrier on the lowest free path found, in meV per formula unit": {"r²SCAN+rVV10": 8.2, "r²SCAN": 6.1, "PBEsol": 7.9, "LDA": 10.4, "HSE06": 5.0, "methods_agree_on_the_sign": "yes"}, "the polarisation that reverses by the layered hexagonal structure, in μC/cm²": {"r²SCAN+rVV10": 12.8, "r²SCAN": 12.3, "PBEsol": 13.7, "LDA": 14.6, "methods_agree_on_the_sign": "yes"}}, "r²SCAN+rVV10_structure_at_the_top_by_the_layered_hexagonal_structure": {"cell_A": [[9.589, 0.0, 0.0], [0.0, 11.072, 0.0], [0.0, 0.0, 9.169]], "fractional_positions": {"Al": "0.0012 0.0175 0.9708; 0.1609 0.2503 0.9658; 0.9978 0.1629 0.2344; 0.9934 0.0058 0.4714; 0.1586 0.2489 0.4753; 0.9915 0.1696 0.7080; 0.1560 0.4164 0.7139; 0.9980 0.6765 0.2207; 0.1638 0.9265 0.2260; 0.9906 0.5002 0.4705; 0.9932 0.6674 0.7171; 0.1606 0.9227 0.7160; 0.3322 0.1657 0.2213; 0.5015 0.4057 0.2284; 0.5060 0.2459 0.4761; 0.3344 0.4957 0.9700; 0.5029 0.7376 0.9650; 0.5047 0.9186 0.2269; 0.5095 0.7481 0.4769; 0.5088 0.9124 0.7155; 0.8348 0.2488 0.9710; 0.6664 0.1611 0.2256; 0.6734 0.9981 0.4735; 0.8279 0.2480 0.4718; 0.6734 0.1616 0.7202; 0.8356 0.4138 0.7160; 0.6661 0.4979 0.9709; 0.8375 0.9244 0.2232; 0.6731 0.5000 0.4729; 0.8304 0.7545 0.4722; 0.6771 0.6683 0.7179; 0.8395 0.9207 0.7181", "Sc": "0.1619 0.4101 0.2234; 0.9977 0.4961 0.9658; 0.1659 0.7584 0.9702; 0.1578 0.7543 0.4705; 0.3375 0.9964 0.9717; 0.5022 0.2526 0.9739; 0.3409 0.0017 0.4705; 0.3267 0.1678 0.7214; 0.5093 0.4173 0.7187; 0.3344 0.6659 0.2214; 0.3340 0.4911 0.4719; 0.3327 0.6691 0.7203; 0.6686 0.9973 0.9699; 0.8311 0.4101 0.2244; 0.8302 0.7576 0.9683; 0.6704 0.6661 0.2244", "N": "0.9993 0.0035 0.2271; 0.1640 0.2325 0.2279; 0.9934 0.1684 0.4739; 0.1464 0.4117 0.4662; 0.9998 0.0075 0.7154; 0.1472 0.2564 0.7139; 0.9980 0.1770 0.9689; 0.1780 0.4100 0.9723; 0.9961 0.5169 0.2178; 0.1570 0.7627 0.2225; 0.9827 0.6608 0.4777; 0.1557 0.9306 0.4688; 0.9960 0.5015 0.7204; 0.1508 0.7595 0.7183; 0.9986 0.6675 0.9613; 0.1537 0.9323 0.9735; 0.3384 0.0006 0.2243; 0.5002 0.2422 0.2234; 0.3324 0.1826 0.4763; 0.5186 0.4073 0.4781; 0.3368 0.9848 0.7191; 0.5130 0.2401 0.7251; 0.3205 0.1718 0.9669; 0.5008 0.4279 0.9676; 0.3438 0.4875 0.2295; 0.5015 0.7608 0.2267; 0.3430 0.6718 0.4722; 0.5183 0.9099 0.4762; 0.3202 0.4909 0.7125; 0.5170 0.7496 0.7153; 0.3402 0.6574 0.9688; 0.5032 0.8952 0.9665; 0.6682 0.9982 0.2241; 0.8320 0.2334 0.2303; 0.6663 0.1609 0.4705; 0.8327 0.4123 0.4703; 0.6718 0.9985 0.7197; 0.8294 0.2507 0.7125; 0.6785 0.1698 0.9751; 0.8191 0.4078 0.9703; 0.6546 0.4906 0.2279; 0.8433 0.7641 0.2221; 0.6721 0.6647 0.4692; 0.8360 0.9179 0.4746; 0.6858 0.5085 0.7154; 0.8340 0.7569 0.7192; 0.6613 0.6568 0.9724; 0.8510 0.9305 0.9674"}}, "run_times": ["one route's r²SCAN+rVV10 relaxations and elastic bands in our DFT code, with starts and steps from PET-MAD (96 atoms): 601 s on 8 vCPUs (AMD EPYC).", "a search for paths with PET-MAD, and its r²SCAN+rVV10 saddles in our DFT code, 2 runs (96 atoms): 1,855 to 4,968 s each on 16 vCPUs (AMD EPYC).", "r²SCAN+rVV10 single points in our DFT code, with a search for lower electronic states and Bader charges (96 atoms): 211 s on 16 vCPUs (AMD EPYC).", "the phases, bands and saddle relaxed again in r²SCAN, in our DFT code, with steps from PET-MAD (96 atoms): 330 s on 8 vCPUs (AMD EPYC).", "r²SCAN single points in our DFT code, with a search for lower electronic states (96 atoms): 109 s on 16 vCPUs (AMD EPYC).", "the phases, bands and saddle relaxed again in PBEsol, in our DFT code, with steps from PET-MAD (96 atoms): 336 s on 8 vCPUs (AMD EPYC).", "PBEsol single points in our DFT code, with a search for lower electronic states (96 atoms): 28 s on 16 vCPUs (AMD EPYC).", "the phases, bands and saddle relaxed again in LDA, in our DFT code, with steps from PET-MAD (96 atoms): 321 s on 8 vCPUs (AMD EPYC).", "LDA single points in our DFT code, with a search for lower electronic states (96 atoms): 27 s on 16 vCPUs (AMD EPYC).", "HSE06 single points in our DFT code, with a search for lower electronic states (96 atoms): 24 s on one H200.", "r²SCAN+rVV10 single points in our DFT code, with a search for lower electronic states and Berry phases (96 atoms): 223 s on 16 vCPUs (AMD EPYC).", "r²SCAN single points in our DFT code, with a search for lower electronic states and Berry phases (96 atoms): 215 s on 16 vCPUs (AMD EPYC).", "PBEsol single points in our DFT code, with a search for lower electronic states and Berry phases (96 atoms): 63 s on 16 vCPUs (AMD EPYC).", "LDA single points in our DFT code, with a search for lower electronic states and Berry phases (96 atoms): 51 s on 16 vCPUs (AMD EPYC)."]}